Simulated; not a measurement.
{"formula": "Mg5In8Sn", "space_group": "I-4", "property": "electric field gradients and quadrupole couplings", "method": {"name": "r²SCAN", "program": "dft", "known_error": "In our tests on 74 crystals, 83 quadrupole couplings of various elements lay typically 10% from the measured ones, and within 25% four times in five, though small ones can be far off."}, "notes": ["The gradients are for atoms at rest. Vzz is the tensor's principal value of largest size. A coupling is the size of eQVzz/h, for the isotope's tabulated quadrupole moment Q (Stone, IAEA, INDC(NDS)-0833, 2021). A site's number counts its element's sites in the structure's order.", "Spin–orbit coupling is left out, which can move the gradients at and beside In and Sn. In our tests it moved some heavy elements' by next to nothing, and Bi's in Bi₂Se₃ by over half."], "caution": "Some of these results are doubtful; see the notes after them.", "structure": {"cell": {"a": 9.355, "c": 8.109}, "sites": [["Mg", "2a", 0, 0, 0], ["Mg", "8g", 0.1186, 0.1349, 0.6231], ["In", "8g", 0.0515, 0.3353, 0.9173], ["In", "8g", 0.1536, 0.1891, 0.2536], ["Sn", "2c", 0, 0.5, 0.25]], "relaxed_in": "r²SCAN", "starting_structure": "a calculated one from the Alexandria database"}, "values": {"sites": {"Mg1": {"Vzz_1e21_V_per_m2": -0.38, "asymmetry": 0.0, "isotope": "25Mg", "quadrupole_coupling_size_MHz": 1.85, "highest_NQR_line_MHz": 0.555}, "Mg2": {"Vzz_1e21_V_per_m2": -0.88, "asymmetry": 0.45, "isotope": "25Mg", "quadrupole_coupling_size_MHz": 4.23, "highest_NQR_line_MHz": 1.22}, "In1": {"Vzz_1e21_V_per_m2": -5.01, "asymmetry": 0.58, "Vzz_axis": "at 72° to its shortest bond (to In)", "isotope": "115In", "quadrupole_coupling_size_MHz": 93.5, "highest_NQR_line_MHz": 15.2}, "In2": {"Vzz_1e21_V_per_m2": -9.81, "asymmetry": 0.54, "Vzz_axis": "towards a neighbouring Mg", "isotope": "115In", "quadrupole_coupling_size_MHz": 183, "highest_NQR_line_MHz": 29.8}, "Sn": {"Vzz_1e21_V_per_m2": -1.26, "asymmetry": 0.0}}}, "ground_state": {"method": "r²SCAN", "program": "dft", "energy_above_hull_meV_per_atom": 101, "magnetic_order": "none"}, "notes_on_the_results": {"notes": ["By Löwdin's projections, In1's p orbital along the axis of Vzz holds 0.76 electrons, and the two across it 0.63 each on average; In2's p orbital along the axis of Vzz holds 1.14 electrons, and the two across it 0.83 each on average. These counts move charge from anions to cations, so they compare only between sites with like neighbours, and to about 0.03 electron. In our tests such counts followed large changes of a gradient, but not always those of about 10%.", "At Mg1, Mg2 and Sn, a coarser mesh of k-points may change the gradient by up to a quarter, or by 0.04 × 10²¹ V/m² where it is small.", "The remaining notes are on the crystal's structure and ground state.", "The crystal's relaxation moved far from the starting structure."]}, "run_times": {"this_property": ["r²SCAN single point with electric field gradients, 2 runs (14 atoms): 22 s (256 k-points) and 34 s (8×8×8 k-mesh) on 16 vCPUs (Intel Xeon).", "r²SCAN single point (14 atoms, 256 k-points): 23 s on 16 vCPUs (Intel Xeon).", "Together these used 21 vCPU-minutes."]}}